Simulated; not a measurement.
{"property": "binding of a point defect to a dislocation", "host": "Ge", "host_structure": "diamond-cubic", "dislocation": "90° Shockley partial", "burgers_vector": "1/6⟨112⟩, 2.32 Å long", "line": "⟨110⟩", "glide_plane": "{111}", "form": "glide set, with the single-period reconstruction, which in r²SCAN lies 0.05 eV/Å above the lowest form found", "defect": "interstitial H", "series": ["Interstitials at the 90° Shockley partial (single period) in Ge, by defect", "Interstitial H at the dislocations of Ge, by dislocation", "Interstitial H at the 90° Shockley partial (single period) in diamond-cubic elements, by host"], "definition": "The defect's energy in the perfect crystal less that at its best place found at the core, each over the same cell without it, so that a positive value means attraction. The defect is defined by the atoms added and removed, and may take any shape. The main value has the Fermi level at the middle of each method's own gap, and on each side the charge that HSE06 makes stable there, among those found. The cores' own bands keep their filling.", "cell": "A periodic cell of 576 atoms, 16.1 Å long along the line, has two straight dislocations of opposite sign, joined by a ribbon of intrinsic stacking fault. Each lies 20 Å from the nearest other, and the cell was strained to cancel its mean stress, except along the line. One dislocation takes the defect.", "method": "Plane-wave PAW DFT in our DFT code, at 0 K, with no vibrations or spin–orbit coupling. Every run has a cutoff of 330 eV (the middle of its fade, and below the program's default for many elements), with our DFT code's larger frozen core for Ge, and Gaussian smearing of 0.01 eV. r²SCAN relaxed the structures, at its own lattice. The values in HSE06 and a dielectric-dependent r²SCAN hybrid (5.6% exact exchange, which is 1/ε∞ in r²SCAN) are single points on those. Each supercell's energy follows our DFT code's search for lower electronic states, magnetic ones included. The reference is a perfect supercell of 576 atoms with the same length along the line. Forces are under 0.02 eV/Å, at the k-point (¼, ¼, ¼). Charged cells have Kumagai and Oba's correction, with r²SCAN's static permittivity (a mean of 17.7), and the two cells are aligned by the potential at the atoms farthest from the cores. A charge counts only where our own test finds its carriers bound to the defect, and not spread through the cell or along a core. A carrier that only a hybrid's own relaxation would trap is missed.", "search": "At the core the learned potential PET-MAD made 96 relaxations, from unlike hollows and other places and from random leaps. At each charge of the main search another learned potential relaxed 76 starts. DFT relaxed 17 structures: the lowest of those, and at other charges its own lowest. The perfect crystal was searched likewise, with 7 in DFT.", "known_errors": "This kind of calculation missed its small check against measurements. In Si, r²SCAN binds neutral O 44% and neutral B 90% more strongly than measured, and neutral Au 53% more weakly, though measurements average over sites. A weaker check of sites, mostly against images of nitride alloys, passed with 9 of 10: in eight cases in GaN, AlN and diamond (four from one experiment) r²SCAN puts the solute on the observed side of the core, as its size alone would, and in GaN it picks the dislocation that gathers more Al, but not the one that gathers more Mg. Binding energies in other hosts, and the charge levels, are unchecked. In 15 repeats, a cell with 1.8 times the atoms changed r²SCAN's binding by 0.025 eV (3%) on average, and by up to 0.08 eV (20%) for a charged dopant in GaAs. In 5, a longer line changed it by 0.016 eV (1%) on average. In 29 random cases, two searches from different seeds, one twice as wide and neither with exchanges of atoms, gave main values within 0.05 eV in 25. For a vacancy and an interstitial in SiC they differed by 0.6 and 0.7 eV (19 and 66%). In 6 cases the energy at some charge differed by over 0.1 eV, so the other charges and the levels are less sure. On 67 bindings in 14 semiconductors, r²SCAN in VASP differed by 0.024 eV (2%) on average, and at most by 0.18 eV (43%), for Cu in InP. That leaves out five in which VASP ended in another spin state, and those in which it gave no value. In 58 tests of r²SCAN, PBEsol and RPBE on small cells, these settings gave forces within 0.5% of those at 600 eV with the default cores.", "doubts": ["Some of these results are doubtful; see the notes after them."], "charge": {"at_the_core": -1, "in_the_perfect_crystal": 1}, "binding_energy_eV": {"r²SCAN": 0.96, "HSE06": 1.0, "dielectric-dependent r²SCAN hybrid": 0.97}, "agreement": "All find attraction. They span 0.04 eV, or 4% of their mean size.", "by_charge": {"+3": {"r²SCAN at the core": "leaves holes in a band", "r²SCAN in the perfect crystal": "not calculated"}, "+1": {"r²SCAN at the core": "2 Ge at 1.70–1.74 Å, 0.0 μB, and metastable, as freeing carriers to a band gains 0.14 eV", "r²SCAN in the perfect crystal": "2 Ge at 1.66 Å, 0.0 μB"}, "0": {"r²SCAN at the core": "1 Ge at 1.54 Å, 1.0 μB", "r²SCAN in the perfect crystal": "2 Ge at 1.67 Å, 1.0 μB, and metastable, as freeing carriers to a band gains 0.10 eV"}, "−1": {"r²SCAN at the core": "1 Ge at 1.54 Å, 0.0 μB", "r²SCAN in the perfect crystal": "1 Ge at 1.66 Å, 0.0 μB", "binding_eV": {"r²SCAN": 1.2, "HSE06": 1.16}}, "−3": {"r²SCAN at the core": "not calculated", "r²SCAN in the perfect crystal": "leaves electrons in a band"}}, "charge_levels": {"about": "Transitions between the charges that count, in eV above the perfect crystal's valence edge, so with no shallow, hydrogen-like ones. HSE06 has only the charges that r²SCAN makes stable in or near its gap, at the core or in the crystal. The core's are given only within the window in which the clean core stays neutral, as judged by the clean array's bands and by opening a bond to trap two carriers.", "r²SCAN": {"crystal's_gap": 0.34, "in_the_perfect_crystal": {"+1/−1": 0.29}, "window": [0.02, 0.25], "at_the_core": "none found", "binding_eV_with_the_Fermi_level_at_the_window's_ends": [0.66, 1.12]}, "HSE06": {"crystal's_gap": 0.77, "in_the_perfect_crystal": {"+1/−1": 0.47}, "window": [0.04, 0.61], "at_the_core": {"0/−1": 0.21}, "binding_eV_with_the_Fermi_level_at_the_window's_ends": [0.48, 1.16]}}, "by_place": {"about": "r²SCAN's binding at each unlike place that it relaxed, with the charge +1 there and in the perfect crystal. It leaves out 2 where the defect didn't hold that charge or the other dislocation changed, which may be lower.", "columns": ["x from the core's middle (Å)", "y", "the clean site's volume (% over the crystal's)", "nearest atoms", "binding (eV)"], "rows": [[3.6, -0.6, 0.4, "2 Ge at 1.70–1.74 Å", 0.5], [0.2, -0.5, -0.7, "2 Ge at 1.70–1.74 Å", 0.46], [1.6, 0.1, 0.5, "2 Ge at 1.70–1.75 Å", 0.4], [-1.3, 0.1, 1.3, "2 Ge at 1.71–1.74 Å", 0.39], [-0.4, 2.9, 4.6, "2 Ge at 1.72–1.73 Å", 0.36]]}, "structures_in_r²SCAN": {"about": "Of the main states. Atoms are given in Å from the guest, with z along the line, and at the core y normal to {111}. The crystal's nearest neighbours are 2.46 Å apart. An interstitial's clean site is the six nearest atoms of the clean cell. A Löwdin charge depends on its basis, and suits only a comparison of the two places.", "clean_core": {"period_ang": 4.02, "in_8.03_ang_of_line": {"rings_of_3_4_5_or_7_atoms": {"5": 2, "7": 6}, "atoms_without_their_four_usual_neighbours": {}}, "shortest_and_longest_bonds_ang": {"Ge–Ge": [2.4, 2.56]}, "least_and_greatest_bond_angle_deg": [96, 134]}, "at_the_core": {"ang_from_the_core's_middle": 0.4, "side": "level with its middle", "clean_site's_Voronoi_volume_percent_over_the_crystal's": -0.2, "electron's_potential_energy_at_the_clean_site_over_the_far_atoms'_eV": 0.04, "nearest_atoms": "1 Ge at 1.54 Å", "host_atoms_that_moved_over_0.3_bonds": 0, "Lowdin_charge_e": -0.04, "moment_added_to_the_cell_muB": 0.0, "charge_correction_eV": 0.04, "atoms": ["H 0.00 0.00 0.00", "Ge -1.43 -0.38 -0.41", "Ge 2.32 0.52 -0.05", "Ge 1.31 -0.34 2.16", "Ge 1.32 -0.28 -2.21", "Ge -2.42 0.61 1.57", "Ge -1.51 -2.80 -0.32", "Ge -2.11 0.58 -2.54", "Ge -1.05 -0.38 3.30", "Ge 1.99 3.00 -0.18", "Ge 1.78 -2.74 1.83", "Ge -1.79 3.02 1.70", "Ge 1.84 -2.68 -2.21", "Ge -0.43 -3.67 1.69", "Ge -1.73 3.03 -2.32", "Ge 0.69 3.74 1.80", "Ge -0.39 -3.61 -2.32", "Ge 0.73 3.76 -2.22"]}, "in_the_perfect_crystal": {"nearest_atoms": "2 Ge at 1.66 Å", "host_atoms_that_moved_over_0.3_bonds": 0, "Lowdin_charge_e": -0.07, "moment_added_to_the_cell_muB": 0.0, "charge_correction_eV": 0.04, "atoms": ["H 0.00 0.00 0.00", "Ge 0.00 -1.66 0.01", "Ge 0.00 1.66 0.01", "Ge 1.20 -2.11 -2.07", "Ge -1.20 2.12 -2.07", "Ge 2.40 2.11 0.01", "Ge -2.40 -2.11 0.00", "Ge 1.20 -2.11 2.08", "Ge -1.20 2.11 2.08", "Ge -0.01 -1.23 -4.02", "Ge 0.01 1.23 -4.02", "Ge 3.49 -1.23 -2.00", "Ge 3.48 1.23 -2.02", "Ge -3.49 1.23 -2.00", "Ge -3.48 -1.23 -2.02", "Ge 3.49 -1.23 2.01", "Ge 3.48 1.23 2.03", "Ge -3.50 1.23 2.01", "Ge -3.48 -1.23 2.03", "Ge -0.01 -1.23 4.03", "Ge 0.01 1.23 4.03"]}}, "notes_on_the_results": {"doubts": ["With the guest taken out again, the dislocation relaxed up to 0.39 eV below the clean cell in r²SCAN. In every method such a fall is taken off the binding of each state whose core has changed in that way, which the main one's hasn't. A state that is only about halfway there is unsure by the whole fall, and a level includes any difference between its two charges' falls.", "Our DFT code warned of gap_may_close in HSE06 and the dielectric-dependent r²SCAN hybrid."]}, "run_times": ["r²SCAN relaxation of the host alone in the dipole's cell, with a search for lower electronic states, in our DFT code (576 atoms): 386 s on 32 vCPUs (AMD EPYC).", "a search of a defect's sites and shapes, with the learned potential PET-MAD, 2 runs (576 atoms): 239 to 409 s each on 16 vCPUs (AMD EPYC).", "r²SCAN relaxation of the defect in the dipole's cell, with a search for lower electronic states, in our DFT code, 17 runs (577 atoms): 29 to 95 s each on one H100.", "relaxations with a learned potential, and not DFT, 10 runs (577 atoms): 11 to 19 s each on one shared H100.", "r²SCAN relaxation of the host after the guest has left, in the dipole's cell, with a search for lower electronic states, in our DFT code, 4 runs (576 atoms): 30 to 38 s each on one H100.", "HSE06 single point of the defect in the dipole's cell, with a search for lower electronic states, in our DFT code, 4 runs (577 atoms): 51 to 55 s each on one H100.", "HSE06 single point of the host alone in the dipole's cell, with a search for lower electronic states, in our DFT code (576 atoms): 48 s on one H200.", "HSE06 single point of the host after the guest has left, in the dipole's cell, with a search for lower electronic states, in our DFT code (576 atoms): 50 s on one H100.", "r²SCAN relaxation of carriers that the clean core traps, in the dipole's cell, with a search for lower electronic states, in our DFT code, 2 runs (576 atoms): 402 to 1,248 s each on 32 vCPUs (AMD EPYC).", "dielectric-dependent r²SCAN hybrid single point of the defect in the dipole's cell, with a search for lower electronic states, in our DFT code (577 atoms): 68 s on one H100.", "dielectric-dependent r²SCAN hybrid single point of the host alone in the dipole's cell, with a search for lower electronic states, in our DFT code (576 atoms): 57 s on one H200.", "r²SCAN relaxation of the host alone in the perfect supercell, with a search for lower electronic states, in our DFT code (576 atoms): 359 s on 32 vCPUs (AMD EPYC).", "r²SCAN relaxation of the defect in the perfect supercell, with a search for lower electronic states, in our DFT code, 7 runs (577 atoms): 368 to 1,236 s each on 32 vCPUs (AMD EPYC).", "HSE06 single point of the defect in the perfect supercell, with a search for lower electronic states, in our DFT code, 2 runs (577 atoms): 48 s each on one H200.", "HSE06 single point of the host alone in the perfect supercell, with a search for lower electronic states, in our DFT code (576 atoms): 46 s on one H200.", "dielectric-dependent r²SCAN hybrid single point of the defect in the perfect supercell, with a search for lower electronic states, in our DFT code (577 atoms): 63 s on one H200.", "dielectric-dependent r²SCAN hybrid single point of the host alone in the perfect supercell, with a search for lower electronic states, in our DFT code (576 atoms): 62 s on one H200."]}